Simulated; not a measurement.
{"formula": "Cs4RuO4", "space_group": "C2/m", "property": "band gap and magnetic moments under pressure", "method": {"name": "r²SCAN+rVV10, from cells of slightly less and more volume with the shape and atoms relaxed, at 0 K", "program": "dft", "known_error": "In our tests of r²SCAN on nine mostly stiff crystals without moments, the gap's dE/d ln V was on average 1.0 eV from the measured one and its dE/dP 7 meV per GPa, though a soft crystal's error per GPa can be many times that, and those tests say nothing of a magnet's slopes."}, "notes": ["The remaining notes are on the crystal's structure and ground state.", "Without a U, the gap in r²SCAN+rVV10 of a compound with moments on an open d shell can be several times too narrow.", "r²SCAN+rVV10 can choose the wrong magnetic order, or give one to a crystal that really has none."], "caution": "Some of these results are doubtful; see the notes after them.", "structure": {"cell": {"a": 10.26, "b": 6.649, "c": 6.573, "beta": 107.57}, "sites": [["Cs", "4i", 0.1888, 0, 0.5883], ["Cs", "4i", 0.3819, 0, 0.1579], ["Ru", "2a", 0, 0, 0], ["O", "8j", 0.1022, 0.2012, 0.184]], "relaxed_in": "r²SCAN+rVV10", "starting_structure": "a calculated one, made by putting other elements into a structure from the Materials Project or the Crystallography Open Database and relaxing it with the learned potential PET-OMat"}, "values": {"gap_slope_with_pressure_meV_per_GPa": 4.6, "gap_slope_with_log_volume_eV": -0.14, "least_direct_gap_slope_with_log_volume_eV": -0.37, "log_moment_slope_with_log_volume": 0.08, "hydrostatic_bulk_modulus_GPa": 30.3}, "ground_state": {"method": "r²SCAN+rVV10", "program": "dft", "energy_above_hull_meV_per_atom": 0, "band_gap_eV": 0.71, "magnetic_order": "antiferromagnetic", "kind_of_order_is_decided_in_this_method": false}, "notes_on_the_results": {"notes": ["With 2% less and more volume (steps of 0.02 in ln V), and the shape and atoms relaxed, in the same magnetic order, the pressure changes by +0.65 and −0.57 GPa, which is a bulk modulus of 30.3 GPa. Each 1% of volume changes a by 0.39%, b by 0.19% and c by 0.56%, and the angles too.", "The r²SCAN+rVV10 gap changes by +3 meV when squeezed and by −3 meV when stretched, so dE/d ln V is −0.14 eV and dE/dP is 4.6 meV per GPa.", "The least direct gap changes by +8 meV when squeezed and by −7 meV when stretched, so its dE/d ln V is −0.37 eV and its dE/dP is 12.2 meV per GPa.", "The integral of the spin density's size, which is 0.25 μB per atom, changes by −0.16% when squeezed and by +0.16% when stretched, so d ln m/d ln V is 0.08.", "A slope of under 1 eV in the volume is within the method's error, so even its sign is unsure.", "The remaining notes are on the crystal's structure and ground state.", "The magnetic order is undecided, since the lowest states are too close to rank with confidence.", "The gap depends on the order: in r²SCAN+rVV10 and on the same k-points, another state, with a net moment of 2.0 μB per formula unit, has a gap that is 0.12 eV narrower.", "The ground state leaves out spin–orbit coupling, which is strong on Ru, and can change or remove the moments, and with them the order and any gap."]}, "run_times": {"this_property": ["r²SCAN+rVV10 relaxation in a fixed cell, 11 runs (18 atoms, 96 k-points, spin-polarised): from 47 s (3 steps) to 93 s (5 steps) on 16 vCPUs (Intel Xeon), summing to 12 min.", "r²SCAN+rVV10 single point with band energies, 3 runs (18 atoms, 96 k-points, spin-polarised): from 61 s (bands at 80 k-points) to 72 s (bands at 79 k-points) on 16 vCPUs (Intel Xeon), summing to 3.4 min.", "Together these used 4.1 vCPU-hours."]}}